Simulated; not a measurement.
{"formula": "AlNbO4", "space_group": "C2/m", "property": "point defect", "of": {"defect": "interstitial O"}, "method": {"name": "HSE06 supercell at one k-point, with the atoms held where r²SCAN left them after a search in PBEsol, and corrected for its size", "program": "VASP 6.6.1, with our DFT code for the band gap and the permittivities, and pydefect 0.10.1 for the correction"}, "notes": ["Charges from +2 to −2 were calculated, in a supercell of 96 atoms whose images lie 10.0 Å apart. There, at one mean-value k-point, away from Γ, VASP relaxed 14 defect structures with PBEsol, and then, with r²SCAN, the best at each charge that the defect held. A relaxation stops, often at its first step in the second functional, once it is predicted to gain under 4 meV more in the first or 8 meV in the second, and that gain is counted. One that runs out of steps may have up to 50 meV left. The size correction (after Kumagai and Oba) uses a static permittivity of 8.0 to 14.4 by axis.", "Each charge's spin was chosen at a k-point that splits degenerate levels, and in PBEsol unless another came close there, so a higher one may be the true one. Only its likeliest places were calculated, so a lower one may have been missed. Only the nearest neighbours are listed, so longer bonds may be left out.", "In such a compound of Nb, HSE06's gap may be too wide as well as too narrow, and the levels' depths err with it.", "The remaining notes are on the crystal's structure and ground state.", "A crystal with this formula and space group has been made, but this one began from another, predicted structure, and needn't have the same arrangement of atoms.", "In a wide-gap oxide of Ti, V, Nb, Ta, Mo or W, the gap in r²SCAN is typically 0 to 15% below the measured edge of absorption, by our tests."], "caution": "Some of these results are doubtful; see the notes after them.", "structure": {"cell": {"a": 11.828, "b": 3.769, "c": 6.611, "beta": 105.91}, "sites": [["Al", "4i", 0.0994, 0, 0.1814], ["Nb", "4i", 0.1905, 0, 0.7521], ["O", "4i", 0.0624, 0, 0.8778], ["O", "4i", 0.1291, 0, 0.4748], ["O", "4i", 0.2659, 0, 0.1721], ["O", "4i", 0.3651, 0, 0.8056]], "relaxed_in": "r²SCAN", "starting_structure": "a calculated one from the Materials Project"}, "values": {"host_band_gap_eV": 4.67, "stable_charges": [1, 0, -2], "further_charges_may_be_stable": true, "transition_levels": [{"charges": "+1/0", "above_valence_band_eV": 1.09, "below_conduction_band_eV": 3.58}, {"charges": "0/-2", "above_valence_band_eV": 2.52, "below_conduction_band_eV": 2.15}]}, "ground_state": {"method": "r²SCAN", "program": "our DFT code", "energy_above_hull_meV_per_atom": 51, "magnetic_order": "none"}, "notes_on_the_results": {"notes": ["VASP then ran HSE06 on four of the defect's structures and on the perfect cell, with the atoms held. Those are the states that were stable in r²SCAN or might become so, and the hybrid hasn't tested any other charge. The valence-band top is the perfect cell's highest level, moved by r²SCAN's step from its k-point to the true top, and the gap of 4.7 eV is HSE06's by our DFT code.", "As the Fermi level rises through the gap, the defect's charge goes from +1 to 0, then −2. (+1/0) lies 1.09 eV above the valence-band top and 3.58 eV below the conduction-band bottom. (0/−2) lies 2.52 eV above the valence-band top and 2.15 eV below the conduction-band bottom. It takes more than one electron at once, but there the charge −1 lies 0.05 eV higher, so near that a negative U isn't shown.", "Counting from the valence-band top, the study from r²SCAN's energies, in the same gap, has (+1/0) at 1.13 eV; (0/−1) at 2.37 eV; (−1/−2) at 2.50 eV.", "At a charge of −2, it has 2 Nb at 1.99 Å and 1 O at 2.34 Å. At a charge of 0, it has 1 O at 1.52 Å. At a charge of +1, with one unpaired electron and 87% of the atoms' spin on two O, it has 1 O at 1.37 Å.", "At a charge of +1, HSE06 leaves a force of 1.4 eV/Å, net of any in the perfect cell, on an atom, so that state might gain up to some tenths of an eV by relaxing.", "The remaining notes are on the crystal's structure and ground state.", "The crystal lies 51 meV per atom above another structure of this formula, one from the Materials Project in space group C2/m too but with its atoms arranged differently."], "on_the_method": {"known_error": "This sort of defect wasn't checked systematically, but donors' levels deeper than 0.1 eV were 0.3 eV from measured ones on average, and anion vacancies' 0.5 eV."}}, "run_times": {"this_property": ["Our DFT code, r²SCAN single point (12 atoms, 72 k-points): 9 s on 4 vCPUs (AMD EPYC).", "Our DFT code, HSE06 single point with band energies (12 atoms, 36 k-points, bands at 4 k-points): 29 s on 16 vCPUs (AMD EPYC).", "Our DFT code, r²SCAN single point with band energies (12 atoms, 128 k-points, bands at 4 k-points): 12 s on 4 vCPUs (AMD EPYC).", "Our DFT code, r²SCAN DFPT Γ-point phonons, permittivity and Born charges with their ground state (12 atoms, 72 k-points, further k-points of its own for the field's response): 18 s on 16 vCPUs (AMD EPYC).", "pydefect, finite-size charge corrections, 15 runs: 2 to 4 s each on 4 vCPUs, summing to 37 s.", "Its runs, timed or not, include those on the perfect crystal, and the semilocal search for the defect's structures."]}}